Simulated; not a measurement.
{"formula": "HgCdSe2", "space_group": "Cm", "property": "second-order optical susceptibility", "method": {"name": "r²SCAN perturbation theory to third order, for the electrons at low frequency with the ions held, on the structure from r²SCAN+rVV10", "program": "The DFT code, with our own scripts for the figures over directions", "known_error": "The error of these figures isn't known, since our tests against measurement counted no such run."}, "notes": ["The response has local fields but no excitons, and keeps r²SCAN's own gap, which is about 0.2 eV on its k-mesh, though a mesh can miss the band edges.", "The remaining notes are on the crystal's structure and ground state.", "With spin–orbit coupling a gap in r²SCAN+rVV10 is usually too narrow, so it needn't be nearer the real one than the gap without."], "caution": "Some of these results are doubtful; see the notes after them.", "values": {"powder_d_pm_per_V": null, "largest_d_with_pump_and_harmonic_polarised_alike_pm_per_V": null}, "structure": {"cell": {"a": 14.368, "b": 4.334, "c": 7.486, "beta": 100.07}, "sites": [["Hg", "2a", 0, 0, 0], ["Hg", "2a", 0.2498, 0, 0.747], ["Cd", "2a", 0.5001, 0, 0.4979], ["Cd", "2a", 0.7504, 0, 0.2469], ["Se", "2a", 0.1885, 0, 0.0624], ["Se", "2a", 0.4379, 0, 0.8098], ["Se", "2a", 0.6865, 0, 0.5573], ["Se", "2a", 0.9371, 0, 0.3139]], "relaxed_in": "r²SCAN+rVV10", "starting_structure": "a calculated one from the Alexandria database"}, "ground_state": {"method": "r²SCAN+rVV10", "program": "dft", "energy_above_hull_meV_per_atom": 17, "magnetic_order": "none"}, "notes_on_the_results": {"notes": ["This run failed a check, so its figures are only in these notes, as calculated, and aren't given as values. In r²SCAN+rVV10 the gap is only 0.14 eV, under our limit of 0.3 eV, below which a response of third order may be far off. In r²SCAN+rVV10 the least direct gap is only 0.14 eV, under our limit of 0.7 eV, below which a response of third order depends strongly on the gap, and may not be converged.", "d = χ⁽²⁾/2 in pm/V, with x along a, y along b and z normal to both: d₁₁ = +254, d₃₃ = +217, d₃₂ = −217, d₁₃ = −183, d₁₂ = −157, d₃₁ = +142, and symmetry gives the rest.", "Kurtz and Perry's root mean square over orientations, as for a powder, is 244 pm/V. With the pump and its harmonic polarised alike, d reaches 407 pm/V, at θ = 29° from z and φ = 180° from x.", "The electrons' refractive index at low frequency is 3.191 for light polarised at θ = 32° from z and φ = 0° from x; 3.200 at θ = 58° from z and φ = 180° from x; 3.255 along b (x lies along a, and z is normal to a and b). Miller's ratio, the powder's d over the cube of the mean susceptibility of 9.34, is 0.300 pm/V. The run bounds its own numerical error at 0.35 pm/V in an entry of d.", "Spin–orbit coupling, which this response leaves out, closes the crystal's calculated gap, and if it closes the real one these values don't hold.", "The remaining notes are on the crystal's structure and ground state.", "In r²SCAN+rVV10, a gap as narrow as this crystal's is often half the real one, or less."]}, "run_times": {"this_property": ["r²SCAN DFPT Raman tensors and χ⁽²⁾ with their ground state (8 atoms, 108 k-points, 726-point k-mesh for the density and further k-points of its own for the field's response): 43 min on 16 vCPUs (AMD EPYC)."]}}